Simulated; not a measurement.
{"subject": "A step of wet etching: the Sn–O bond of Sn(OH)₃–OSn(OH)₃, attacked in water by H₃O⁺ (hydrolysis), with 4 further water molecules", "context": "The cluster is a free molecule that stands for one site of SnO₂, with no lattice to hold it. A metal starts with at most four neighbours here, fewer than it has in many solids, and so may react far more easily than its film. Its levels include its uptake of water, which is taken to be fast, so they aren't like for like with a nonmetal's. It can take up only the case's own few waters, which it shares with any second metal, so it may still have too few. The etchant is met in acid baths. Clusters and etchants are crossed systematically, so this needn't be a workable etch, and one step's rate isn't a film's etch rate.", "cluster_smiles": "[OH][Sn]([OH])([OH])[O:2][Sn:1]([OH])([OH])[OH]", "etchant_smiles": "[OH3+:3]", "numbered_atoms": "1 is the centre, 2 leaves it, and 3 or an atom like it attacks. Protons on N, O, S and halogens are free to move, so the names are of the starting forms.", "total_charge": 1, "method": {"search": "A learned potential (OrbMol-v2), with a correction for the solvent that we fitted to DFT, searched at random for the complexes, intermediates and saddles, with protons passing directly or by way of the other molecules. It kept only paths on which the named etchant breaks the named bond, though a water may bind the centre too, and which leave the cluster's other bonds whole. So an attack by another of the molecules, on another bond or on a capping group may be faster. It also left out structures with a further bridge to a metal, which can be much lower. Most of that search ran on a quicker network that we taught to copy the potential, which then refined the lowest. A second search tried more of the waters on each metal, and other ways of sharing them and their protons, at the minima and saddles of the likelier paths, and a third did so again at those that then seemed to decide the barrier. DFT converged those that seemed clearly lower, and ωB97M-V chose among them. B3LYP-D4 binds each of a metal's ligands about 10 kJ/mol more weakly than ωB97M-V. That, and its liking for H₃O⁺, were then allowed for in choosing those forms, the paths and the side wells. All structures are closed shells, so no path by way of radicals, or of the solid's own electrons and holes, was searched.", "structures_and_vibrations": "B3LYP-D4 in PySCF, in a C-PCM continuum of water with SMD's radii (but at least 2 Å for metals), then converged the lowest candidates, followed each saddle downhill to both its ends by relaxations in short steps, and gave the vibrations, by differences of its forces. Its basis is def2-SVP on H to F, and def2-TZVP on heavier atoms without the main groups' f functions, with diffuse functions on N, chalcogens and halogens. Every structure, vibration and energy here is from DFT or beyond. ", "energies": "Final energies are single points by PySCF, in the def2-TZVPD basis with density fitting, in SMD's continuum of water at 25 °C, with SMD18's radii for Br and I and at least 2 Å for each metal. Elements past Kr have def2's scalar-relativistic core potentials, and there is no other relativity, no spin–orbit coupling and no counterpoise correction. The second continuum is C-PCM, with 1.2 times the van der Waals radii (1.32 Å for H, and at least 2.4 Å for metals) and no surface tensions. The values in a vacuum are on the same structures. There most ions with two or more negative charges don't bind their last electrons, which only the basis holds in. CCSD(T) is a composite estimate of its basis limit in a vacuum, with ωB97M-V's solvation energy added: Hartree–Fock in quadruple zeta, MP2's correlation extrapolated from triple and quadruple zeta (both by PySCF), and Psi4's DLPNO-CCSD(T) less its local MP2 in triple zeta, with its normal cut-offs, but for a tight one on pairs and looser ones on triples. The bases are jun-cc-pV(n+d)Z for H, B to F and Al to Cl, cc-pwCVnZ for the d block, and aug-cc-pwCVnZ less its highest diffuse shell for the heavier p block, with core potentials from Cu on. The d block's outer cores and the heavier p block's d shells are correlated, and other cores are frozen. On 14 small reactions of ours, the local approximation was 0.014 eV (0.6% of their mean size) from canonical CCSD(T) on average, and at most 0.04 eV (3%), and bound every complex a little too weakly.", "charges_and_bond_orders": "Charges, Wiberg's bond orders (both in intrinsic atomic orbitals) and frontier levels are ωB97M-V's in SMD. Atoms are numbered by their lines in that point's own structure, and angles are in degrees.", "free_energies": "A free energy adds to each method's energy the zero-point and thermal terms of a rigid rotor and harmonic oscillator, with Grimme's free-rotor entropy for soft modes, at 1 mol/L. Each state is the lowest arrangement that was found for it, with no symmetry number or entropy of conformers, so values are for one bond. Changes of conformer and of hydrogen bonds, the moves of protons away from an intermediate's centre or within the reactants' and products' complexes, and a metal's uptake of water are all taken to be fast.", "barriers_and_rates": "The barrier is the largest rise in free energy along the path, from the separate reactants, their complex, or any intermediate that is reached before that rise's top. B3LYP-D4, with estimated thermal terms, judges which minima off the path are so reached. But where such a minimum seemed deep enough to raise the barrier, and its way in lay within about 30 kJ/mol of that top, ωB97M-V at 25 °C settles it for all methods. Every method's barrier is along the path that is lowest by ωB97M-V, which needn't be its own lowest. Rates are Eyring's, with no tunnelling or recrossing. The continuum is that of pure water at 25 °C at every temperature, which is a rough stand-in for a hot or concentrated bath, and its own entropy is counted in the energy. Bringing molecules together costs a gas's entropy here, so a barrier from the separate reactants probably grows too fast with temperature, by roughly 15 kJ/mol in 100 K, and these rates give no reliable activation energy."}, "known_errors": "These calculations missed their check against measurements, in every method. On 31 measured rates of molecules in water, ωB97M-V's barriers are 13 kJ/mol (17%) off on average, which is over a hundredfold in rate. It orders 49 of 53 clearly different pairs of molecules' rates rightly, but its differences are about as far off as the measured ones are large. Against 19 etch rates of Si, Ge and their compounds, each taken as one site's barrier, it's 27 kJ/mol (30%) off, and orders only 16 of 21 clear pairs rightly, so it doesn't predict selectivities. Its 22 activation energies are 30 kJ/mol (51%) too low on average. No molecule tested an oxidation, fluoride's attack on Si, or any bond of Si or Ge but Si–O, and nothing tested HfO₂, ZrO₂, a low-k film or any III–V compound but AlN. For metals, ωB97M-V's barriers are 15 kJ/mol (29%) too low on average for eight exchanges on dissolved Al and Ga. Against nine etch rates of metals' oxides they are 44 (54%) too low, and order only 8 of 14 clear pairs rightly. Water's own path also runs in such a bath, so a barrier above water's doesn't mean that this etchant slows the step. In our own tests, three new searches in place of the one, with an earlier and less thorough way of following them up, moved 102 barriers by 4 kJ/mol (6%) on average, 13 of them by over 10, and by at most 26. Converging and vibrating the structures again in a triple-zeta basis on every atom moved 21 smaller cases' barriers by 1.2 kJ/mol (1.4%) on average, and by at most 4. The forces leave out the grid's response. Adding it, on a finer grid, moved 34 structures' free energies by 0.3 kJ/mol on average (0.4% of a typical barrier), and by at most 3.", "separate_reactants": {"about": "The zero of every level is the cluster alone at 1 mol/L, and the etchant together with its waters at 1 mol/L, each in the continuum. Its metal has taken up no more water there, so the other levels include any that it then binds.", "cluster": {"centre": "Sn6", "centre's_charge": 2.04, "centre's_neighbours": [{"atoms": "Sn6–O5", "group": "O(Sn), which leaves", "length_ang": 1.967, "bond_order": 0.71, "charge": -1.03, "hydrogen_bonds_accepted": 0}, {"atoms": "Sn6–O7", "group": "OH", "length_ang": 1.975, "bond_order": 0.72, "charge": -0.91, "hydrogen_bonds_accepted": 0, "angle_from_the_leaving_atom": 105}, {"atoms": "Sn6–O8", "group": "OH", "length_ang": 1.995, "bond_order": 0.66, "charge": -0.9, "hydrogen_bonds_accepted": 1, "angle_from_the_leaving_atom": 103}, {"atoms": "Sn6–O9", "group": "OH", "length_ang": 1.979, "bond_order": 0.71, "charge": -0.91, "hydrogen_bonds_accepted": 0, "angle_from_the_leaving_atom": 114}], "highest_filled_eV": -11.376, "lowest_empty_eV": -0.592}, "etchant_with_its_waters": {"molecules": "H₃O⁺ + 4 H₂O", "highest_filled_eV": -11.973}}, "mechanism": "hydrolysis, in which the metal's uptake of water isn't counted as a step of its own", "lowest_path_found": [{"point": "the reactants' complex", "molecules": "Sn₂H₁₅O₁₁⁺ + H₂O", "free_energy_at_25_C_kJ_per_mol": {"ωB97M-V": -108.9, "PBE0-D3(BJ)": -86.0, "r²SCAN-D4": -115.9, "LC-ωPBE-D3(BJ)": -101.8, "ωB97M-V in C-PCM": -111.9}, "energy_without_thermal_terms_by_ωB97M-V_kJ_per_mol": -197.2, "centre": "Sn6", "centre's_charge": 1.98, "centre's_neighbours": [{"atoms": "Sn6–O5", "group": "OH(Sn), which leaves", "length_ang": 2.116, "bond_order": 0.41, "charge": -0.85, "hydrogen_bonds_accepted": 0}, {"atoms": "Sn6–O7", "group": "OH", "length_ang": 2.013, "bond_order": 0.64, "charge": -0.94, "hydrogen_bonds_accepted": 0, "angle_from_the_leaving_atom": 179}, {"atoms": "Sn6–O9", "group": "OH", "length_ang": 2.01, "bond_order": 0.64, "charge": -0.95, "hydrogen_bonds_accepted": 0, "angle_from_the_leaving_atom": 86}, {"atoms": "Sn6–O10", "group": "OH₂", "length_ang": 2.174, "bond_order": 0.36, "charge": -0.73, "hydrogen_bonds_accepted": 0, "angle_from_the_leaving_atom": 85}, {"atoms": "Sn6–O11", "group": "OH", "length_ang": 2.062, "bond_order": 0.52, "charge": -0.85, "hydrogen_bonds_accepted": 2, "angle_from_the_leaving_atom": 84}, {"atoms": "Sn6–O14", "group": "OH₂", "length_ang": 2.237, "bond_order": 0.31, "charge": -0.71, "hydrogen_bonds_accepted": 0, "angle_from_the_leaving_atom": 85}]}, {"point": "saddle 1", "what": "Between the two ends of its descents, Sn6–O5 breaks, H21 moves from O14 to O5 and H28 moves from O11 to O14.", "unstable_mode_per_cm": "649i", "that_mode_mostly_changes": ["O14–H21", "O5–H21"], "free_energy_at_25_C_kJ_per_mol": {"ωB97M-V": -57.8, "PBE0-D3(BJ)": -43.4, "r²SCAN-D4": -75.5, "LC-ωPBE-D3(BJ)": -54.5, "ωB97M-V in C-PCM": -57.8}, "energy_without_thermal_terms_by_ωB97M-V_kJ_per_mol": -132.1, "centre": "Sn6", "centre's_charge": 1.97, "centre's_neighbours": [{"atoms": "Sn6–O5", "group": "OH₂(Sn), which leaves", "length_ang": 2.498, "bond_order": 0.18, "charge": -0.74, "hydrogen_bonds_accepted": 0}, {"atoms": "Sn6–O7", "group": "OH", "length_ang": 2.011, "bond_order": 0.64, "charge": -0.95, "hydrogen_bonds_accepted": 0, "angle_from_the_leaving_atom": 173}, {"atoms": "Sn6–O8", "group": "OH", "length_ang": 2.043, "bond_order": 0.55, "charge": -0.86, "hydrogen_bonds_accepted": 1, "angle_from_the_leaving_atom": 82}, {"atoms": "Sn6–O10", "group": "OH₂", "length_ang": 2.185, "bond_order": 0.35, "charge": -0.73, "hydrogen_bonds_accepted": 0, "angle_from_the_leaving_atom": 82}, {"atoms": "Sn6–O11", "group": "OH", "length_ang": 2.061, "bond_order": 0.54, "charge": -0.89, "hydrogen_bonds_accepted": 1, "angle_from_the_leaving_atom": 85}, {"atoms": "Sn6–O12", "group": "OH", "length_ang": 2.013, "bond_order": 0.63, "charge": -0.94, "hydrogen_bonds_accepted": 0, "angle_from_the_leaving_atom": 77}], "other_changing_bonds": [{"atoms": "O5–H21", "length_ang": 1.199, "bond_order": 0.43}, {"atoms": "O14–H21", "length_ang": 1.226, "bond_order": 0.4}]}, {"point": "the products' complex", "molecules": "SnH₈O₆ + SnH₉O₆⁺", "free_energy_at_25_C_kJ_per_mol": {"ωB97M-V": -93.8, "PBE0-D3(BJ)": -72.4, "r²SCAN-D4": -102.3, "LC-ωPBE-D3(BJ)": -89.9, "ωB97M-V in C-PCM": -102.1}, "energy_without_thermal_terms_by_ωB97M-V_kJ_per_mol": -163.6, "centre": "Sn6", "centre's_charge": 1.99, "centre's_neighbours": [{"atoms": "Sn6–O5", "group": "OH(Sn), which leaves", "length_ang": 3.999, "bond_order": 0, "charge": -0.86, "hydrogen_bonds_accepted": 1}, {"atoms": "Sn6–O7", "group": "OH", "length_ang": 2.017, "bond_order": 0.63, "charge": -0.95, "hydrogen_bonds_accepted": 0}, {"atoms": "Sn6–O8", "group": "OH₂", "length_ang": 2.253, "bond_order": 0.29, "charge": -0.7, "hydrogen_bonds_accepted": 0}, {"atoms": "Sn6–O9", "group": "OH", "length_ang": 2.011, "bond_order": 0.64, "charge": -0.94, "hydrogen_bonds_accepted": 0}, {"atoms": "Sn6–O10", "group": "OH₂", "length_ang": 2.143, "bond_order": 0.39, "charge": -0.74, "hydrogen_bonds_accepted": 0}, {"atoms": "Sn6–O11", "group": "OH", "length_ang": 2.025, "bond_order": 0.57, "charge": -0.87, "hydrogen_bonds_accepted": 1}, {"atoms": "Sn6–O14", "group": "OH₂", "length_ang": 2.161, "bond_order": 0.37, "charge": -0.73, "hydrogen_bonds_accepted": 0}]}], "barrier": {"at_25_C_kJ_per_mol": {"ωB97M-V": 51.1, "PBE0-D3(BJ)": 42.6, "r²SCAN-D4": 40.4, "LC-ωPBE-D3(BJ)": 47.3, "ωB97M-V in C-PCM": 54.1}, "range_over_the_methods_kJ_per_mol": 13.7, "that_range_as_percent_of_ωB97M-V's_barrier": 27, "by_ωB97M-V_it_runs": "from the reactants' complex to saddle 1", "its_parts_by_ωB97M-V_kJ_per_mol": {"energy_in_a_vacuum": 51.7, "the_continuum": 13.4, "zero_point_energy": -14.2, "thermal_enthalpy": -1.0, "minus_T_times_entropy": 1.2}, "the_same_rise_by_the_structures'_B3LYP-D4_kJ_per_mol": 47.2}, "rates": [{"celsius": 25, "barrier_by_ωB97M-V_kJ_per_mol": 51.1, "log10_of_the_rate_per_second_with_1_mol_per_L_of_etchant": {"ωB97M-V": 3.8, "PBE0-D3(BJ)": 5.3, "r²SCAN-D4": 5.7, "LC-ωPBE-D3(BJ)": 4.5, "ωB97M-V in C-PCM": 3.3}}, {"celsius": 80, "barrier_by_ωB97M-V_kJ_per_mol": 51.5, "log10_of_the_rate_per_second_with_1_mol_per_L_of_etchant": {"ωB97M-V": 5.2, "PBE0-D3(BJ)": 6.5, "r²SCAN-D4": 6.8, "LC-ωPBE-D3(BJ)": 5.8, "ωB97M-V in C-PCM": 4.8}}, {"celsius": 160, "barrier_by_ωB97M-V_kJ_per_mol": 52.4, "log10_of_the_rate_per_second_with_1_mol_per_L_of_etchant": {"ωB97M-V": 6.6, "PBE0-D3(BJ)": 7.7, "r²SCAN-D4": 7.9, "LC-ωPBE-D3(BJ)": 7.1, "ωB97M-V in C-PCM": 6.3}}], "net_reaction": {"about": "That bond's reaction with the neutral reagent, between separate molecules in the continuum with no explicit water, each at 1 mol/L but for water, which is pure. Against eight measured equilibria, ωB97M-V's net reactions are 28 kJ/mol (109%) too favourable for the four in which HF replaces a borate's OH, and 6 (47%) off on average for the rest.", "smiles": "O + [OH][Sn]([OH])([OH])[O][Sn]([OH])([OH])[OH] >> [OH][Sn]([OH])([OH])[OH] + [OH][Sn]([OH])([OH])[OH]", "free_energy_at_25_C_kJ_per_mol": {"ωB97M-V": -12.3, "PBE0-D3(BJ)": -11.3, "r²SCAN-D4": -11.2, "LC-ωPBE-D3(BJ)": -11.4, "CCSD(T)": -8.0, "ωB97M-V in C-PCM": -9.2}, "energy_without_thermal_terms_by_ωB97M-V_kJ_per_mol": 21.3}, "starts_in_the_search": 12241, "series": ["M(OH)₃–OM(OH)₃, in which what changes is the element M", "Sn(OH)₃ bound to a metal through O, in which what changes is the group that leaves", "Sn(OH)₃–OSn(OH)₃ with each etchant"], "structures_ang": {"the separate cluster": ["O -0.421 2.334 -2.634", "Sn 0.180 0.632 -1.827", "O -1.184 -0.805 -1.900", "O 1.748 0.266 -2.974", "O 0.705 0.895 0.064", "Sn 0.072 -0.106 1.635", "O -0.636 1.274 2.857", "O -1.339 -1.302 0.886", "O 1.493 -1.067 2.622", "H -1.204 2.687 -2.177", "H -1.347 -1.128 -0.982", "H 2.152 -0.593 -2.761", "H -0.697 0.946 3.771", "H -1.331 -2.187 1.290", "H 1.810 -1.846 2.132"], "the reactants' complex": ["O 1.982 1.018 3.238", "Sn 1.538 0.215 1.448", "O 3.442 0.009 0.825", "O -0.537 0.625 2.011", "O 0.782 -0.203 -0.489", "Sn -0.952 -1.116 -1.286", "O -2.609 -1.990 -2.022", "O 1.062 -1.715 1.977", "O 0.302 -2.154 -2.464", "O -0.725 -2.520 0.358", "O -1.938 0.236 -0.081", "O -0.758 2.542 -0.909", "O 1.386 2.268 0.637", "O -0.916 0.562 -2.765", "H 2.925 0.902 3.435", "H 3.490 -0.540 0.026", "H -0.834 0.092 2.768", "H -3.419 -1.543 -1.728", "H -0.001 -2.254 1.055", "H -0.198 -2.678 -3.110", "H -1.206 3.401 -0.953", "H 0.580 2.440 0.058", "H -1.544 -2.708 0.847", "H -1.388 1.913 -0.481", "H -1.200 0.460 1.249", "H 1.388 0.100 -1.184", "H -0.779 1.435 -2.311", "H -2.889 0.060 -0.002", "H 1.393 2.956 1.325", "H -0.219 0.479 -3.439", "H 1.841 -2.294 1.966"], "saddle 1": ["O 1.600 -3.538 -0.512", "Sn 0.410 -1.928 -0.293", "O 1.248 -1.456 1.497", "O -0.845 -2.168 -1.841", "O -0.775 -0.148 0.125", "Sn 0.031 2.157 0.650", "O 0.883 3.919 1.116", "O 1.214 1.816 -0.980", "O -1.148 -2.955 0.958", "O 1.582 1.053 1.722", "O -1.591 2.775 -0.462", "O -1.076 1.687 2.264", "O 1.695 -0.610 -1.412", "O -2.442 0.576 -1.458", "H 1.376 -4.041 -1.312", "H 2.028 -2.003 1.688", "H -0.534 -2.884 -2.418", "H 0.499 4.289 1.927", "H 0.826 2.213 -1.778", "H -0.817 -3.416 1.749", "H -1.612 0.089 -0.699", "H -1.715 -3.587 0.483", "H 2.480 1.283 1.430", "H -1.979 2.026 2.151", "H -1.353 3.507 -1.054", "H -1.265 -0.285 0.958", "H -2.166 0.412 -2.375", "H -2.229 1.551 -1.248", "H 2.645 -0.771 -1.282", "H 1.505 0.026 1.659", "H 1.525 0.411 -1.254"], "the products' complex": ["O 1.604 -3.662 0.913", "Sn 1.578 -1.924 -0.119", "O 3.549 -1.949 -0.548", "O -0.467 -1.952 -0.163", "O 1.640 -0.592 1.444", "Sn -1.360 1.913 0.597", "O -0.848 3.689 1.405", "O -2.413 2.878 -1.146", "O -3.168 1.639 1.433", "O -0.374 0.720 2.080", "O 0.280 1.892 -0.591", "O 1.334 -3.028 -2.104", "O 1.379 -0.220 -1.488", "O -1.834 0.122 -0.515", "H 2.514 -3.935 1.110", "H 3.800 -1.170 -1.069", "H -0.831 -2.527 0.529", "H -1.468 3.951 2.104", "H -1.827 3.352 -1.762", "H -3.407 2.392 1.997", "H 0.485 0.169 1.792", "H -3.120 3.503 -0.908", "H -0.959 0.120 2.572", "H 0.564 -3.623 -2.137", "H 0.942 2.540 -0.302", "H 2.449 -0.056 1.461", "H 2.105 -3.567 -2.350", "H 0.922 0.622 -1.113", "H 0.958 -0.422 -2.340", "H -1.259 -0.735 -0.339", "H -2.767 -0.140 -0.444"]}, "run_times": ["search by a learned potential (OrbMol-v2) plus a model of solvation (31 atoms): 734 s on 32 vCPUs (AMD EPYC).", "convergence of saddles, with the descents to their ends, by B3LYP-D4 in C-PCM water, in PySCF, 2 runs (31 atoms): 1,159 to 1,498 s each on 16 vCPUs (Intel Xeon).", "relaxation of the lowest candidates by B3LYP-D4 in C-PCM water, in PySCF, 5 runs (31 atoms): 159 to 852 s each on 16 vCPUs (AMD EPYC, Intel Xeon).", "search by a learned potential (OrbMol-v2) plus a model of solvation, 5 runs (15 to 31 atoms): 139 to 884 s each on 16 vCPUs (AMD EPYC, Intel Xeon).", "vibrations by B3LYP-D4 in C-PCM water, in PySCF, 4 runs (31 atoms): 1,091 to 1,518 s each on 32 vCPUs (AMD EPYC, Intel Xeon).", "def2-TZVPD single points in PySCF, in four functionals in SMD water, and in ωB97M-V also in C-PCM and a vacuum, 7 runs (31 atoms): 1,075 to 1,737 s each on 8 vCPUs (AMD EPYC, Intel Xeon).", "relaxation of the lowest candidates by B3LYP-D4 in C-PCM water, in PySCF (15 atoms): 288 s on 8 vCPUs (AMD EPYC).", "vibrations by B3LYP-D4 in C-PCM water, in PySCF (15 atoms): 254 s on 16 vCPUs (AMD EPYC).", "relaxation of the lowest candidates by B3LYP-D4 in C-PCM water, in PySCF, 3 runs (3 to 16 atoms): 17 to 140 s each on 4 vCPUs (AMD EPYC).", "vibrations by B3LYP-D4 in C-PCM water, in PySCF, 3 runs (3 to 16 atoms): 7 to 362 s each on 4 vCPUs (AMD EPYC, Intel Xeon).", "search by a learned potential (OrbMol-v2) plus a model of solvation, 2 runs (3 to 9 atoms): 10 to 143 s each on 4 vCPUs (AMD EPYC).", "def2-TZVPD single points in PySCF, in four functionals in SMD water, and in ωB97M-V also in C-PCM and a vacuum, 4 runs (3 to 16 atoms): 18 to 378 s each on 4 vCPUs (AMD EPYC)."]}